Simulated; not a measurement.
{"formula": "Cs3KTl2H6", "space_group": "P-3m1", "property": "spin–orbit splittings at the band edges", "method": {"name": "r²SCAN with spin–orbit coupling", "program": "dft", "known_error": "In our tests on 11 semiconductors with no atom heavier than tellurium, r²SCAN's split-off energies were typically 5% under the measured ones (in Carrier and Wei, arXiv:cond-mat/0403409), while its gaps are usually too narrow, and its spin splittings have had only one test against measurement (Sakano et al., arXiv:1205.3005)."}, "notes": ["The bands, and so the gap, were made self-consistent with spin–orbit coupling, with no atom moved.", "The crystal has an inversion, which with time reversal keeps every level twofold, so no band's spins are split.", "The remaining notes are on the crystal's structure and ground state.", "The gap in r²SCAN+rVV10 is typically 20 to 30% too narrow, by our tests."], "values": {"r²SCAN_gap_without_the_coupling_eV": 1.83, "r²SCAN_gap_with_the_coupling_eV": 1.81, "valence_top_at": "Γ", "conduction_bottom_at": "K", "valence_spin_splitting_meV": 0, "valence_spin_splitting_coefficient_α_eV_Å": 0, "conduction_spin_splitting_meV": 0, "conduction_spin_splitting_coefficient_α_eV_Å": 0}, "structure": {"cell": {"a": 6.472, "c": 8.128}, "sites": [["Cs", "1a", 0, 0, 0], ["Cs", "2d", "1/3", "2/3", 0.3327], ["K", "1b", 0, 0, 0.5], ["Tl", "2d", "1/3", "2/3", 0.841], ["H", "6i", 0.1886, 0.8114, 0.6925]], "relaxed_in": "r²SCAN+rVV10", "starting_structure": "a calculated one from the Alexandria database"}, "ground_state": {"method": "r²SCAN+rVV10", "program": "dft", "energy_above_hull_meV_per_atom": 0, "magnetic_order": "none"}, "notes_on_the_results": {"notes": ["Without the coupling, neither edge is a threefold level that lies clear of the other bands, so no split-off energy is given."]}, "run_times": {"this_property": ["r²SCAN single point, 2 runs (12 atoms): 6 s (36 k-points) and 10 s (144 k-points) on 4 vCPUs (AMD EPYC).", "r²SCAN single point with band energies, 3 runs (12 atoms, 36 k-points): from 6 s (bands at 8 k-points) to 10 s (bands at 47 k-points) on 4 vCPUs (AMD EPYC), summing to 24 s.", "r²SCAN+SOC single point with band energies (12 atoms, 36 k-points, with a search for the band edges over many further k-points): 12 s on 16 vCPUs (AMD EPYC).", "Together these used 5.9 vCPU-minutes."]}}